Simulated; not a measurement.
{"formula": "Al2Am6SiS14", "space_group": "P3", "property": "relaxed structure and formation energy", "method": {"name": "r²SCAN", "program": "dft", "known_error": "On compounds of Pa to Cm in our tests, with or without rVV10, it missed over 50 measured formation enthalpies by 0.07 to 0.08 eV per atom and 147 volumes by 2.2% on average."}, "notes": ["DFT took every step of the relaxation. No distortion of lower symmetry was looked for, except any that an order of spins or orbitals brings, so the crystal may be unstable against one.", "The values with spin–orbit coupling rest on a further run, with no atom moved and the spins started along c. All the others leave it out. With Pa to Cm we haven't tested the coupling's effect on the formation energy against measurement, and it can differ much between functionals and between programs.", "The hull is built from a list of measured and predicted phases of these elements, in the same method. Most of those were relaxed by a learned potential and then loosely by DFT, which in a few left the potential's cell as it was.", "In our tests the cohesive energies of Th to Cm missed by up to 1 eV per atom.", "The density takes Am's mass number as 243.", "A label such as Al1 counts that element's sites, in the structure's order.", "Our list of phases has no other structure of this formula, so none was compared.", "Nearly all the compounds of Am from which the hull is built are copies of like elements' compounds, so a missing competing phase is likelier than usual.", "A partly filled 5f shell has several states in r²SCAN, and a calculation can end in one that is up to 0.1 eV per atom above the lowest, with another gap and another ranking of the magnetic orders. In our tests against measurement, r²SCAN bound trivalent americium too weakly, by about 0.8 eV for each Am atom, and tetravalent by 0.4. So it can make americium divalent where it really isn't.", "The moments on americium are the spins alone, without the orbital moment. In trivalent americium, the usual kind, the orbital moment cancels the spin, so americium may really have no moment.", "Americium has no stable isotope, so this crystal is radioactive.", "r²SCAN can choose the wrong magnetic order, or give one to a crystal that really has none."], "structure": {"cell": {"a": 9.928, "c": 5.941}, "sites": [["Al", "1a", 0, 0, 0], ["Al", "1b", "1/3", "2/3", 0.1183], ["Am", "3d", 0.1053, 0.3008, 0.4231], ["Am", "3d", 0.4619, 0.4287, 0.9343], ["Si", "1c", "2/3", "1/3", 0.5083], ["S", "1a", 0, 0, 0.6248], ["S", "1c", "2/3", "1/3", 0.154], ["S", "3d", 0.1035, 0.5751, 0.354], ["S", "3d", 0.182, 0.4297, 0.8913], ["S", "3d", 0.2377, 0.1461, 0.1501], ["S", "3d", 0.442, 0.1889, 0.6483]], "relaxed_in": "r²SCAN", "before_relaxation": {"source": "a guess, made by putting other elements into another crystal's structure, with its cell estimated from like compounds, by learned potentials and a fit to DFT's volumes", "space_group": "P3", "cell": {"a": 9.997, "c": 5.831}, "sites": [["Al", "1a", 0, 0, 0], ["Al", "1b", "1/3", "2/3", 0.1402], ["Am", "3d", 0.1046, 0.2996, 0.4116], ["Am", "3d", 0.464, 0.4333, 0.9281], ["Si", "1c", "2/3", "1/3", 0.5076], ["S", "1a", 0, 0, 0.6215], ["S", "1c", "2/3", "1/3", 0.1445], ["S", "3d", 0.0981, 0.5765, 0.3718], ["S", "3d", 0.18, 0.4271, 0.9104], ["S", "3d", 0.2374, 0.149, 0.152], ["S", "3d", 0.442, 0.1873, 0.6516]]}}, "values": {"formation_energy_eV_per_atom": -1.672, "energy_above_hull_meV_per_atom": 14, "cohesive_energy_eV_per_atom": 4.58, "band_gap_eV": 0.06, "gap_is_direct": true, "least_direct_gap_eV": 0.06, "density_g_per_cm3": 6.51, "volume_Å3_per_atom": 22.05, "magnetic_order": "ferromagnetic", "kind_of_order_is_decided_in_this_method": true, "net_moment_μB_per_formula_unit": 36.0, "formation_energy_with_spin_orbit_eV_per_atom": -1.708, "band_gap_with_spin_orbit_eV": 0.0, "dimensions_of_bonding": 3, "is_polar": true, "nearest_neighbours_Å": {"Si–S": 2.11, "Al–S": 2.23, "Am–S": 2.76}, "neighbours": {"Al1": "4 S (1 at 2.23 and 3 at 2.25 Å) [AlS₄ tetrahedron, angles 105 to 113°]", "Al2": "6 S (3 at 2.43 and 3 at 2.46 Å) [AlS₆ octahedron]", "Am1": "8 S at 2.76 to 3.35 Å", "Am2": "8 S (7 at 2.77 to 2.98 and 1 at 3.66 Å), 1 Al at 3.38 Å and 1 Si at 3.65 Å [1 more S at 4.19 Å]", "Si": "4 S (1 at 2.11 and 3 at 2.13 Å) [SiS₄ tetrahedron, angles 106 to 113°]", "S1 and S5": "1 Al at 2.23 to 2.25 Å and 3 Am at 2.83 to 2.96 Å", "S2 and S6": "1 Si at 2.11 to 2.13 Å and 3 Am at 2.85 to 3.03 Å", "S3": "1 Al at 2.43 Å and 4 Am (3 at 2.76 to 2.86 and 1 at 3.66 Å)", "S4": "1 Al at 2.46 Å and 4 Am at 2.80 to 3.35 Å"}, "lowest_mixture_of_other_formulas": [{"formula": "AlAm3S6", "space_group": "Cmc2_1", "share_of_atoms": 0.87, "formation_energy_eV_per_atom": -1.825, "structure_is_by_analogy": true}, {"formula": "SiS2", "space_group": "Ibam", "share_of_atoms": 0.13, "formation_energy_eV_per_atom": -0.759, "structure_is_from": "the Materials Project"}], "energy_above_that_mixture_meV_per_atom": 14}, "notes_on_the_results": {"notes": ["Through its 4 S, Al1 shares edges with 3 Am, and corners with 6 Am. Through its 6 S, Al2 shares faces with 6 Am, and corners with 6 Am. Through its 8 S, Am1 shares faces with 1 Al and 2 Am, edges with 1 Al and 4 Am, and corners with 2 Al, 6 Am and 1 Si. Through its 8 S, Am2 shares faces with 1 Al and 2 Am, edges with 4 Am and 1 Si, and corners with 2 Al, 6 Am and 1 Si. Through its 4 S, Si shares edges with 3 Am, and corners with 6 Am.", "The formation energy is relative to fcc Al, distorted double hcp Am (antiferromagnetic in r²SCAN, unlike the real metal), diamond Si and orthorhombic S₈.", "The relaxed crystal is itself among the listed phases, one built by analogy with a form of Y₆Al₂SiS₁₄.", "The band gap is direct, at M. Both edges of the gap belong to the majority spin. The conduction bands are as low at a point near k = (0.24, 0, 0.24), to within 0.01 eV. r²SCAN puts the filled 5f levels of americium too high and the empty ones too low, so the real gap may be much wider than r²SCAN's. Here k is in the reciprocal axes of the conventional cell.", "With spin–orbit coupling it has no gap, as the valence and conduction bands, of both spins together, touch."]}, "run_times": {"relaxation_and_ground_state": ["r²SCAN single point (23 atoms, 24 k-points, spin-polarised): 7.8 min on 4 vCPUs (Intel Xeon).", "r²SCAN single point, 14 runs (spin-polarised): from 81 s (23 atoms, 72 k-points, light settings) to 74 min (46 atoms, 126 k-points) on 16 vCPUs (Intel Xeon), summing to 2.0 h.", "r²SCAN relaxation (23 atoms, 112 k-points, spin-polarised, 11 steps): 30 min on 16 vCPUs (Intel Xeon).", "r²SCAN single point with band energies, 3 runs (23 atoms, spin-polarised): from 2.6 min (72 k-points, bands at 15 k-points) to 11 min (252 k-points, bands at 123 k-points) on 16 vCPUs (Intel Xeon), summing to 23 min.", "r²SCAN+SOC single point with band energies (23 atoms, 72 k-points, bands at 15 k-points): 24 min on 16 vCPUs (Intel Xeon).", "Together these used 53 vCPU-hours."]}}